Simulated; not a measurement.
{"formula": "YFe3Ga2", "space_group": "P6/mmm", "property": "magnetocrystalline anisotropy and orbital moments", "method": {"name": "r²SCAN with spin–orbit coupling, in the projected form, by second variation, summed by tetrahedra, without the spins' canting", "program": "dft", "known_error": "On 20 ferromagnetic metals in our tests, given their measured structures and orders, it had the measured easy direction for 16 and the anisotropy constant within a factor of two for 10, but another order can reverse its sign. r²SCAN has no unique form for spins that can tilt. On 60 random magnets with small cells, in the DFT code but with smearing, older PAW data and coarser k-meshes, the spin–orbit part in its multicollinear form, which we trust less, differed from the projected form's by a median of 21%, and had the other sign for 6."}, "notes": ["The anisotropy is for 0 K, and includes the dipolar energy. We haven't tested the orbital moments against measurements.", "The remaining notes are on the crystal's structure and ground state.", "r²SCAN puts the magnetic metals Cr, Fe and Co too low in energy beside many of their compounds, so one that has been made can seem unstable, most of all where that element is among its competing phases.", "r²SCAN can give a metal moments that are too large, or that the real one lacks, and can choose the wrong order."], "structure": {"cell": {"a": 5.155, "c": 4.043}, "sites": [["Y", "1a", 0, 0, 0], ["Fe", "3g", 0.5, 0, 0.5], ["Ga", "2c", "1/3", "2/3", 0]], "relaxed_in": "r²SCAN", "starting_structure": "a calculated one from the Alexandria database"}, "values": {"anisotropy_constant_MJ_per_m3": -1.61, "anisotropy_energy_meV_per_magnetic_atom": -0.31, "easy_plane_at_right_angles_to": "c", "direction_is_clear_of_the_k_point_error": true, "field_that_turns_it_out_of_the_plane_T": 5.6, "spin_magnetisation_T": 0.72, "orbital_moments_μB": {"spins along c": {"Y": -0.013, "Fe": 0.052, "Ga": -0.001}, "spins along a": {"Y": -0.021, "Fe": 0.067, "Ga": -0.003}}}, "ground_state": {"method": "r²SCAN", "program": "dft", "energy_above_hull_meV_per_atom": 136, "magnetic_order": "ferromagnetic"}, "notes_on_the_results": {"notes": ["Spin–orbit coupling is added to the collinear state by second variation. In r²SCAN the spin moments within atomic spheres are Y −0.38, Fe 2.48, Ga −0.12 μB. The magnetic atoms are taken to be those of Fe.", "The spins lie in the plane at right angles to c. Along c they cost 0.311 meV per magnetic atom more, so K = −1.61 MJ/m³, to within about 0.06 from the k-points and how they are summed.", "In meV per magnetic atom, the energy along a less that along c is made of −0.246 from spin–orbit coupling in second variation with smearing, −0.022 from removing the smearing and −0.043 from the dipolar fields between the atoms (without a sample's shape). Half the change in each element's spin–orbit energy is Y −0.064, Fe −0.131, Ga −0.047. That splits what two elements cause together equally between them, and would add up to the first part if second order were exact.", "Orbital moments are means over a site's atoms, projected on orthogonalised (Löwdin) atomic orbitals, in second variation, and positive where parallel to the atom's spin.", "As a magnet it has no easy axis, and so no magnetic hardness.", "The dipolar part is summed over the spin density of the run without spin–orbit coupling. It leaves out each atom's field on itself, taking an atom to be all the points that lie nearest to it. With touching spheres as the atoms, it would be −0.039 meV per magnetic atom, in place of −0.043.", "In its projected form, r²SCAN sees the spin density only along the direction that is being tested, so a tilt of the spins away from that direction has no exchange field. Symmetry lets the spins cant when they lie along some of these directions. The projected form leaves out the energy of that canting, which can exceed the whole anisotropy, and reverse its sign.", "The finest k-mesh has 3,528 points. The directions' energies are summed on it by tetrahedra, which have no smearing but converge more slowly with the k-mesh. The density, the spin and orbital moments and the elements' shares have a Gaussian smearing of 0.1 eV. The PAW data and the cutoff, of 561 eV, are the defaults of the DFT code."]}, "run_times": {"this_property": ["r²SCAN single point (6 atoms, 441 k-points, spin-polarised): 25 s on 4 vCPUs (Intel Xeon).", "NumPy and SciPy, dipolar sum over the spin density: 6 s on 4 vCPUs (Intel Xeon).", "r²SCAN single point with force-theorem magnetic anisotropy, continued from the converged state (6 atoms, 441 k-points, 3,528-point k-mesh for the non-self-consistent bands, spin-polarised): 3.1 min on 4 vCPUs (Intel Xeon).", "Together these used 15 vCPU-minutes."]}}